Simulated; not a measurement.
{"formula": "RbCuCl3", "space_group": "C2/c", "property": "magnetic ordering temperature, exchange couplings and magnons", "method": {"name": "r²SCAN+U (U = 3 eV on Cu) fit to collinear orders' energies, with a classical Monte Carlo", "program": "The DFT code and UppASD 6.0.2", "known_error": "Our tests had too few crystals with such spins to give its error."}, "notes": ["The couplings are from the energies of collinear orders, with the relaxed crystal held. 17 runs were made, in cells of up to 40 atoms. The k-meshes have 12 to 24 points.", "The Curie–Weiss temperature is much rougher than an ordering temperature, and can have the wrong sign where couplings compete.", "With the same couplings, quantum spins S would have mean-field and Curie–Weiss temperatures (S + 1)/S times as large as these classical ones.", "With a U the couplings and magnons may still be too strong. Classical spins order too low, which can hide that in the temperature.", "An element's sites are numbered as they come in the structure.", "The remaining notes are on the crystal's structure and ground state.", "A measured crystal that otherwise matches it is reported with a distortion to a lower symmetry, which the calculated one lacks.", "In our tests on five chlorides and bromides, the gap in r²SCAN with a U was up to 1.5 eV too narrow.", "r²SCAN+U can choose the wrong magnetic order, or give one to a crystal that really has none."], "caution": "Some of these results are doubtful; see the notes after them.", "structure": {"cell": {"a": 12.107, "b": 6.933, "c": 12.351, "beta": 91.77}, "sites": [["Rb", "8f", 0.1666, 0.4769, 0.3726], ["Cu", "4a", 0, 0, 0], ["Cu", "4e", 0, 0.9528, 0.25], ["Cl", "8f", 0.0734, 0.1948, 0.1402], ["Cl", "8f", 0.084, 0.2771, 0.6468], ["Cl", "8f", 0.162, 0.0198, 0.9106]], "relaxed_in": "r²SCAN+U (U = 3 eV on Cu)", "starting_structure": "a measured one from the Crystallography Open Database"}, "values": {"neel_temperature_K": null}, "measured": ["The measured magnetic order is antiferromagnetic, in an incommensurate helical pattern close to the 120° structure, by neutron diffraction, on a powder, at low temperature, for the crystal whose published structure has space group C2 (quoted by Maruyama et al., arXiv:cond-mat/0010388, 2000).", "The measured Néel temperature is 18.9 K, the upper of two very close transitions, from the heat capacity, for the crystal whose published structure has space group C2 (quoted by Maruyama et al., arXiv:cond-mat/0010388, 2000).", "A real order can be non-collinear, or repeat over a longer distance than any of the few arrangements that are calculated."], "ground_state": {"method": "r²SCAN+U", "program": "dft", "energy_above_hull_meV_per_atom": 0, "magnetic_order": "antiferromagnetic"}, "notes_on_the_results": {"notes": ["The fit is too poor for any of the figures below to be given as a value. Such a misfit comes from couplings of more than two spins, from orbitals that are filled differently in different orders, or from longer couplings than could be fitted.", "They are fitted to E = −Σ J e·e over pairs of unit vectors, so a positive J favours parallel spins. There are 7 couplings, out to 7.0 Å, which take in those of longer bonds. Of the couplings, 5 are too small to tell from none, and taken as none. The fit has no separate term for one bond within that reach, at 6.98 Å, so its coupling is either missing or taken in by others. The fit misses the energies by 1.1 meV per spin, where those energies span 11 meV per spin. The spins are Cu2 1.0 and Cu1 1.0 μB, by the orders' net moments.", "The chief couplings in meV, each with the first atom's number of such neighbours and how their spins lie: Cu2–Cu1 +3.38 (2 at 3.11 Å, parallel); Cu2–Cu2 −2.34 (2 at 6.93 Å, opposed).", "All of one atom's couplings add up to: Cu2 +11.5, Cu1 +6.77 meV. In such a sum each counts as positive where it favours this order. In the model, parallel spins lie 2.3 meV per spin above this order, with the structure held.", "In the model this order is stable against every small turn, so no spiral, canting or other order lies lower.", "In a classical Monte Carlo (UppASD) it orders at 13 K, against 37 K in mean field. In one direction its order has next to no stiffness, since its layers or chains are hardly coupled or since couplings cancel, and a lone layer or chain of such spins never quite orders. So the Monte Carlo's figure is only an estimate: the temperature at which the order spreads across the finite sample that was simulated, or across one of its layers. Whether and where the real crystal orders would depend on its anisotropy and on quantum fluctuations, which are left out. The Curie–Weiss temperature is +17 K for these classical spins.", "Magnons, by UppASD's linear spin-wave theory without anisotropy: their band is 33 meV wide, and long waves travel at 4.2 km/s in the fastest direction. The long waves' speed in the slowest direction couldn't be settled.", "The remaining notes are on the crystal's structure and ground state.", "The crystal's relaxation began in space group C2 with 20 atoms in the primitive cell, and ended within 0.03 Å of the higher symmetry of space group C2/c."]}, "run_times": {"this_property": ["r²SCAN+U single point, 15 runs (spin-polarised): from 18 s (20 atoms, 24 k-points) to 40 s (40 atoms, 12 k-points) on 16 vCPUs (AMD EPYC), summing to 7.4 min.", "r²SCAN+U single point, 2 runs (20 atoms, 24 k-points, spin-polarised): 42 s each on 4 vCPUs (AMD EPYC).", "UppASD, classical Heisenberg Monte Carlo temperature scan with the model's ground state and spin waves (8 spins and 12 couplings per cell, supercells of some thousands of spins): 73 s on 16 vCPUs (AMD EPYC).", "Together these used 2.4 vCPU-hours."]}}